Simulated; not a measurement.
{"formula": "RhAsP", "space_group": "P2_1", "property": "Bader charges", "method": {"name": "r²SCAN, with Bader's analysis of the density", "program": "our DFT code", "known_error": "In our tests on over 100 crystals, our DFT code's and VASP's mean charges of an element differed by 0.01 e in the median, and by about 0.3 e at most, in perchlorates, where our DFT code's match a calculation with all the electrons."}, "notes": ["Sites are numbered by element in the order of the structure's list, and are given only where an element's atoms differ by 0.05 e or more.", "A Bader charge is not an oxidation state: in a salt it's usually smaller, and in an alloy it also counts how the atoms share the space.", "Our own script averages the atoms' charges, and gives any maximum of the density on a bond between two like atoms of a non-metal or metalloid to those atoms."], "caution": "The crystal's structure or ground state is in some doubt; see the notes after the results.", "values": {"mean_charges_e": {"Rh": -0.06, "As": 0.11, "P": -0.05}, "charges_of_unlike_sites_e": {"As1": 0.14, "As2": 0.07, "P1": -0.02, "P2": -0.08}, "mean_basin_volumes_Å3": {"Rh": 15.4, "As": 17.4, "P": 16.0}}, "structure": {"cell": {"a": 5.934, "b": 5.954, "c": 6.023, "beta": 113.5}, "sites": [["Rh", "2a", 0.22, 0, 0.4701], ["Rh", "2a", 0.2364, 0.5025, 0.9526], ["As", "2a", 0.1641, 0.8805, 0.0642], ["As", "2a", 0.3391, 0.3814, 0.3849], ["P", "2a", 0.1619, 0.6327, 0.5682], ["P", "2a", 0.3443, 0.129, 0.8802]], "relaxed_in": "r²SCAN", "starting_structure": "a calculated one from the Alexandria database"}, "ground_state": {"method": "r²SCAN", "program": "our DFT code", "energy_above_hull_meV_per_atom": 12, "magnetic_order": "none"}, "notes_on_the_results": {"notes": ["The remaining notes are on the crystal's structure and ground state.", "Learned potentials relaxed some other structures of this formula and put them higher, and DFT didn't calculate them, so one may still be lower.", "At its size, the gap in r²SCAN is typically 20 to 40% too narrow, by our tests, and can be under half the real one."]}, "run_times": {"this_property": ["Our DFT code, r²SCAN single point with Bader charges (12 atoms, 192 k-points): 62 s on 4 vCPUs (Intel Xeon)."]}}